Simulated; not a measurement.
{"defect": "interstitial C", "place": "1.4 Å into the amorphous InGaZnO₄ from interface 2, amorphous InGaZnO₄ over amorphous SiO₂", "stack": "amorphous SiO₂ on amorphous InGaZnO₄", "series": ["an interstitial at one place by the interface (at atom O222) in a stack of amorphous SiO₂ on amorphous InGaZnO₄, by its element"], "model": "The clean cell has 245 atoms and is 11.0 × 11.0 Å in the plane. It repeats 14 Å of amorphous InGaZnO₄ and 12 Å of amorphous SiO₂, with no vacuum. The periodic stack has 14 Å of amorphous InGaZnO₄ and 12 Å of amorphous SiO₂, with two abrupt interfaces and no hydrogen. Both glasses were melted and quenched together, with walls to keep their cations from mixing, on the learned potential NEP89, and then annealed on the learned potential PET-MAD, while a restraint kept the layers from polarising along the normal. This one was chosen from 8 that r²SCAN relaxed, by their energies, gaps, built-in fields and odd coordinations. r²SCAN aged it by keeping whichever of 644 local disturbances lowered it, and relaxed its atoms and its period at a fixed area. The disorder of so small a cell leaves a built-in field of about 0.6 V/nm in the amorphous SiO₂, in r²SCAN. It is one model of many possible local structures.", "method": "Plane-wave PAW DFT in our DFT code, with waves that fade out about a cutoff of 510 eV and end at 561, the one k-point (¼, ¼, ¼) and 0.01 eV of Gaussian smearing. The meta-GGA r²SCAN and the screened hybrid HSE06 each relaxed all the atoms, at a fixed lattice. The learned potential PET-MAD, which knows no charge, relaxed 76 starts near this site and proposed 30 forms. Rough neutral single points, and then the relaxed states' orbitals, suggested which charges could be stable with the Fermi level between about -1.2 and 4.2 eV on HSE06's scale below. No charge past ±4 was tried, nor past ±2 in a cell that differs from the clean one only by an O atom or an added H. r²SCAN relaxed the likeliest forms, and some that were built by rule, with the charge +4, +3, +2, +1, 0 or −1. In each charge that it held, it also relaxed any new form among the lowest two that another learned potential found from those forms and 32 or more distortions. That search had two rounds, whose starts and forms are counted together, repeats included. The second had more and other distortions, and handed up to twice as many forms to r²SCAN. In the end, in the model of the images, one Gaussian and its dipole were replaced, unless that gave a lower energy, by three Gaussian charges of either sign, at the defect's centre and 4 Å above and below it, which add up to its own and are fitted to the far atoms' potential. The forms were then ranked again. HSE06 relaxed the lowest of them and further starts, with the charge +2, +1 or 0. Each charge's lowest state was then solved again, in every functional, with a free spin and a search for lower electronic states. A charge counts only if it stays at the defect. Its periodic images are removed by this study's own solution of Komsa and Pasquarello's model, with a Gaussian charge and a fitted dipole between layers of calculated permittivity, lined up at the far atoms. As a check, HSE06 relaxed each state again in a cell of twice the area, without that search. A layer's band edges are calculated apart, in the same functional on a k-mesh, and lined up by the potential at its inner atoms. They are the bulk material's, and lack a thin layer's confinement, though a monolayer's are those of the lone sheet. A crystal's have r²SCAN's shift from spin–orbit coupling, which nothing else has, and a glass's lie in the tails of its bands. No energy has vibrations or temperature.", "known_errors": "Against 10 measured levels of dangling bonds at Si and SiC under SiO₂, HSE06 was 0.58 eV off on average (28% of the gap). That failed our check, as it did no better between like cases than predicting no change. On Si its +1/0 levels were on average 0.31 eV too low (28%), and its 0/−1 levels 0.13 eV too high (12%). On SiC those of a C adatom over a second-layer C, which may not be the measured centre, were 2.01 eV too high (62%). Against 46 measured levels of main-group defects in bulk crystals, placed in the middle of such stacks' channels, HSE06 gave a value for 43, and was 0.13 eV off on average (7% of the gap). That missed our marks, but beat predicting no change between like cases. Against 24 measured levels of transition metals placed likewise, HSE06 was 0.18 eV off on average (13% of the gap). That passed our check. Against 9 measured levels in insulators, which are less surely assigned, HSE06 gave a value for 7, and was 0.54 eV off on average (8% of the insulator's calculated gap), mostly too low. That missed our marks, but beat predicting no change between like cases. Against 36 measured valence offsets at insulators, HSE06 was 0.73 eV off on average (36% of their size), mostly too low. That missed our marks, but beat predicting no change between like cases. HSE06's isotropic hyperfine couplings were a median of 22% from 9 measured ones. That missed our marks, but beat predicting no change between like cases. This stack's HSE06 barrier for holes from amorphous InGaZnO₄ into amorphous SiO₂, as a mean over its interfaces, is 0.81 eV (51%) under one laboratory's measurement. A 4×4 k-mesh moved r²SCAN's formation energies of seven defects by up to 0.03 eV (about 1%) in a stack on Si that is 12 Å wide, and a Si vacancy's by 0.18 eV (about 5%) in one of 11 Å. The search for forms had one round unless the method says two, and it can miss a lower one, above all in a glass. After one round, a harder search put some charge over 0.1 eV lower in r²SCAN in 18 of 70 random defects, by 0.55 eV on average (19% of those formation energies) and up to 1.3. After two, a third round did so in 8 of 50 others, by 0.47 eV on average (23% of those formation energies) and up to 1.0. A state with fewer than two unpaired electrons had our DFT code's light search for lower electronic states, and its standard one lowered none of 180 such states. In 139 defects, VASP's r²SCAN levels on the same structures differed by 0.02 eV on average (0.8% of the first layer's HSE06 gap).", "notes": ["In HSE06 these atoms have left their sites in the clean stack, by up to 2.0 Å: in charge +1 and 0, O75. The energies and levels of such a charge include that rearrangement.", "In charge +2 the atoms ended in different forms in HSE06 and r²SCAN, so part of their difference is one of structure.", "In HSE06's charge 0 the added atom has pushed one of the stack's own over 2 Å away. The place given is the added atom's, and the trap may lie several Å from it.", "In a cell of twice the area, charge 0 relaxed to other bonds, which is part of its change there.", "A level within about 1 eV of an edge of amorphous InGaZnO₄ may be that of a carrier which the glass traps by itself, beside the defect.", "At a level outside the gap of amorphous InGaZnO₄, one of the two charges would in time give its carrier to those bands. It stays at the defect here, since this thin cell's gap is wider or its own atoms hold it."], "conventions": "Edges, levels and orbitals count from each functional's own valence edge of amorphous InGaZnO₄, where that layer comes nearest to the defect. A formation energy has the Fermi level there, and exchanges atoms with graphite. A solid element has its r²SCAN structure, a dense k-mesh, and no spin unless it's Cr, Mn, Fe, Co or Ni. Atoms keep their numbers in the clean stack. The near atoms' places count from the defect's centre, with z across the layers. Each is at its periodic image nearest that, so a bond may cross the cell's edge. An IAO charge is an atom's charge in our DFT code's intrinsic atomic orbitals. A distortion includes any shift of whole layers against each other, which so small a cell can exaggerate.", "band_edges_eV": {"HSE06": {"amorphous InGaZnO₄": {"valence": 0.0, "conduction": 2.62}, "amorphous SiO₂": {"valence": -1.16, "conduction": 6.31}}, "HISS": {"amorphous InGaZnO₄": {"valence": 0.0, "conduction": 3.55}, "amorphous SiO₂": {"valence": -1.33, "conduction": 7.22}}, "TASK": {"amorphous InGaZnO₄": {"valence": 0.0, "conduction": 2.47}, "amorphous SiO₂": {"valence": -1.38, "conduction": 7.11}}, "r²SCAN": {"amorphous InGaZnO₄": {"valence": 0.0, "conduction": 1.51}, "amorphous SiO₂": {"valence": -1.18, "conduction": 5.19}}}, "lowest held charges as the Fermi level rises through the gap of amorphous InGaZnO₄": {"HSE06": ["+2", "0"], "HISS": ["+2", "0"], "TASK": ["+2", "0"], "r²SCAN": ["+2", "0"]}, "charge_transition_levels": [{"charges": "+2/+1", "eV": {"HSE06": 2.85, "HISS": 3.57, "TASK": 1.93, "r²SCAN": 1.86}, "against amorphous InGaZnO₄": {"over the conduction edge": ["HSE06", "HISS", "r²SCAN"], "in the gap": ["TASK"]}, "in_HSE06": {"both_charges_can_be_the_lowest": false, "mass_weighted_distortion_angstrom_root_u": 16.2, "note": "The two charges differ in their bonds, so the distortion and any relaxation energy include that rebonding, which may have a barrier.", "from the edges of amorphous InGaZnO₄, eV": {"over_valence": 2.85, "under_conduction": -0.22}, "from the edges of amorphous SiO₂, eV": {"over_valence": 4.01, "under_conduction": 3.46}, "at the fixed atoms of charge +1": {"vertical_level_eV": 0.48, "relaxation_energy_eV": 2.36}, "eV in a cell of twice the area": 2.65}}, {"charges": "+2/0", "eV": {"HSE06": 2.09, "HISS": 2.71, "TASK": 1.21, "r²SCAN": 1.14}, "against amorphous InGaZnO₄": {"in the gap": ["HSE06", "HISS", "TASK", "r²SCAN"]}, "in_HSE06": {"both_charges_can_be_the_lowest": true, "mass_weighted_distortion_angstrom_root_u": 23.2, "that without the shift of the whole amorphous InGaZnO₄ against the rest": 21.0, "note": "The two charges differ in their bonds, so the distortion and any relaxation energy include that rebonding, which may have a barrier.", "from the edges of amorphous InGaZnO₄, eV": {"over_valence": 2.09, "under_conduction": 0.53}, "from the edges of amorphous SiO₂, eV": {"over_valence": 3.25, "under_conduction": 4.22}, "eV in a cell of twice the area": 2.05}}, {"charges": "+1/0", "eV": {"HSE06": 1.33, "HISS": 1.85, "TASK": 0.48, "r²SCAN": 0.42}, "against amorphous InGaZnO₄": {"in the gap": ["HSE06", "HISS", "TASK", "r²SCAN"]}, "in_HSE06": {"both_charges_can_be_the_lowest": false, "mass_weighted_distortion_angstrom_root_u": 13.4, "note": "The two charges differ in their bonds, so the distortion and any relaxation energy include that rebonding, which may have a barrier.", "from the edges of amorphous InGaZnO₄, eV": {"over_valence": 1.33, "under_conduction": 1.29}, "from the edges of amorphous SiO₂, eV": {"over_valence": 2.5, "under_conduction": 4.98}, "at the fixed atoms of charge +1": {"vertical_level_eV": 2.94, "relaxation_energy_eV": 1.61}, "at the fixed atoms of charge 0": {"vertical_level_eV": 0.05, "relaxation_energy_eV": 1.28}, "eV in a cell of twice the area": 1.46}}], "U = E(q+1) + E(q−1) − 2E(q), in eV, by q": {"+1": {"HSE06": -1.51, "HISS": -1.72, "TASK": -1.46, "r²SCAN": -1.44}}, "charge_states": [{"charge": "+2", "formation_energy_eV": {"HSE06": -2.24, "HISS": -3.33, "r²SCAN": -0.38}, "in_HSE06": {"net_spin_moment_mu_B": 0, "atoms": [{"atom": "C246", "bonds_angstrom": {"O95": 1.261, "O75": 1.304, "Zn42": 1.984}, "bond_angles_degrees": [114.4, 119.1, 126.0], "iao_charge": 0.14}, {"atom": "Ga6", "bonds_angstrom": {"O201": 1.867, "O198": 1.961, "O81": 2.015, "O213": 2.016, "O115": 2.036}, "iao_charge": 1.16, "iao_charge_in_the_clean_stack": 1.11}, {"atom": "O204", "bonds_angstrom": {"Zn55": 1.929, "In23": 2.046, "In38": 2.05}, "bond_angles_degrees": [95.0, 98.5, 149.8], "iao_charge": -1.0, "iao_charge_in_the_clean_stack": -0.97}, {"atom": "Ga17", "bonds_angstrom": {"O189": 1.825, "O108": 1.828, "O140": 1.85, "O114": 1.896}, "bond_angles_degrees": [95.3, 95.7, 107.4, 115.0, 115.4, 121.5], "iao_charge": 1.07, "iao_charge_in_the_clean_stack": 1.08}, {"atom": "O181", "bonds_angstrom": {"Ga2": 1.866, "Zn55": 1.888, "Zn57": 1.919}, "bond_angles_degrees": [115.9, 119.5, 124.5], "iao_charge": -1.12, "iao_charge_in_the_clean_stack": -1.08}, {"atom": "In27", "bonds_angstrom": {"O231": 2.079, "O89": 2.15, "O192": 2.168, "O221": 2.174, "O232": 2.222, "O121": 2.26}, "iao_charge": 1.16, "iao_charge_in_the_clean_stack": 1.17}, {"atom": "O225", "bonds_angstrom": {"Zn47": 1.955, "Zn45": 1.997, "In35": 2.113, "Zn51": 2.227}, "bond_angles_degrees": [79.9, 80.4, 86.7, 99.2, 127.4, 128.4], "iao_charge": -1.23, "iao_charge_in_the_clean_stack": -1.12}, {"atom": "Zn42", "bonds_angstrom": {"O71": 1.965, "C246": 1.984, "O198": 2.018, "O124": 2.065}, "bond_angles_degrees": [73.5, 93.2, 98.2, 103.4, 153.0, 158.9], "iao_charge": 1.47, "iao_charge_in_the_clean_stack": 1.53}], "new_bonds_angstrom": {"Ga6–O213": 2.02, "In23–O204": 2.05, "Zn42–O124": 2.06, "Zn42–C246": 1.98, "Zn45–O140": 2.16, "Zn51–O225": 2.23, "Zn55–O189": 2.11, "O75–C246": 1.3, "O95–C246": 1.26}, "broken_bonds_angstrom": {"Ga6–O204": 3.12, "Ga17–O181": 2.64, "In27–O225": 3.38, "Zn42–O75": 2.79, "Zn42–O95": 2.91, "Zn51–O201": 3.09, "Zn55–O95": 2.57, "Zn59–O95": 3.47}, "largest_move_of_a_host_atom_angstrom": {"within 5 Å": 1.17, "beyond": 0.64}, "localised_orbitals": [{"eV": -0.36, "spin": "both", "filling": 1.0, "share_on_the_near_atoms": 0.81, "largest_shares": {"C246": 0.22, "Zn42": 0.12, "O75": 0.12, "O71": 0.11}}, {"eV": 4.57, "spin": "both", "filling": 0.0, "share_on_the_near_atoms": 0.49, "largest_shares": {"C246": 0.23, "O95": 0.07, "O75": 0.05}}], "included_correction_for_periodic_images_eV": 0.45, "near_atoms_angstrom": {"O95": [-0.56, -0.25, 0.65], "C246": [-1.02, 0.45, -0.3], "Zn42": [0.01, 1.1, -1.87], "O75": [-2.3, 0.66, -0.36], "Ga15": [-1.63, -1.46, 1.68], "O222": [1.33, -2.39, -0.69], "Zn59": [2.69, -1.45, 0.51], "Zn55": [-0.5, 0.97, 2.91], "O198": [0.89, 2.78, -1.19], "O204": [-1.6, 2.19, 1.9], "O71": [-1.1, 0.1, -3.15], "O218": [-0.57, -2.9, 1.94], "O181": [1.35, 0.93, 3.28], "Si152": [1.44, -2.49, -2.33], "Zn57": [2.46, 1.93, 2.08], "O227": [-1.79, -0.55, 3.28], "O124": [1.62, 1.45, -3.1], "O217": [2.17, -1.13, -2.91], "O201": [1.23, 3.31, 1.46], "In21": [-3.13, 0.27, -2.34], "Ga6": [0.16, 4.05, 0.12], "In23": [-3.21, 2.53, 0.69], "O81": [-1.79, 3.9, -0.33], "Ga2": [2.12, 0.07, 4.74], "O189": [-0.81, 2.03, 4.71], "In38": [-2.21, 3.27, 3.53], "O115": [-0.24, 5.42, 1.57], "O213": [1.21, -5.47, -0.76], "Ga17": [0.84, 2.66, 5.2], "In35": [3.94, -3.8, 2.57], "O140": [1.67, 4.01, 4.25], "O232": [-3.43, -4.1, 3.01], "O192": [-1.74, -3.16, 4.99], "Zn51": [4.06, 4.54, 1.76], "O108": [1.95, 1.42, 5.94], "O89": [-4.74, -1.87, 4.16], "Zn45": [3.8, 4.13, 4.63], "In27": [-3.87, -3.58, 5.12], "Zn47": [-4.54, 5.4, 2.66], "O114": [0.61, 3.68, 6.78], "O225": [4.76, -5.44, 3.61], "O221": [-3.43, -2.75, 7.08], "O231": [-3.79, 5.41, 5.65], "O121": [5.19, -3.23, 6.22]}}, "change of HSE06's formation energy in a cell of twice the area, eV": 0.15, "higher_forms_without_the_electronic_search": {"HSE06": [{"eV_higher": 0.03, "net_spin_moment_mu_B": 0, "new_bonds_angstrom": {"Ga15–C246": 2.03, "In23–O204": 2.21, "Zn42–O124": 2.04, "Zn51–O225": 2.27, "Zn55–O189": 2.07, "O75–C246": 1.33, "O95–C246": 1.23}, "broken_bonds_angstrom": {"Ga15–O95": 2.86, "Ga17–O181": 2.73, "In27–O225": 3.35, "Zn42–O75": 2.72, "Zn51–O201": 3.03, "Zn55–O95": 3.32, "Zn59–O95": 3.28}}], "r²SCAN": [{"eV_higher": 0.09, "net_spin_moment_mu_B": 0, "new_bonds_angstrom": {"In23–O204": 2.22, "Zn42–O124": 2.04, "Zn42–C246": 1.97, "Zn51–O225": 2.3, "Zn55–O189": 2.09, "O75–C246": 1.32, "O95–C246": 1.27}, "broken_bonds_angstrom": {"Ga17–O181": 2.66, "In27–O225": 3.31, "Zn42–O75": 2.8, "Zn42–O95": 2.9, "Zn51–O201": 3.09, "Zn55–O95": 2.53, "Zn59–O95": 3.45}}, {"eV_higher": 0.19, "net_spin_moment_mu_B": 0, "new_bonds_angstrom": {"Ga15–C246": 2.08, "Zn55–O189": 2.1, "Zn59–O133": 2.12, "O95–C246": 1.22, "O222–C246": 1.37}, "broken_bonds_angstrom": {"Ga12–O111": 2.58, "Ga15–O95": 2.97, "Ga17–O181": 2.77, "In27–O225": 2.97, "In29–O222": 2.57, "In39–O90": 3.35, "Zn51–O201": 3.08, "Zn55–O95": 3.5, "Zn59–O95": 3.56, "Zn59–O222": 2.74}}, {"eV_higher": 0.24, "net_spin_moment_mu_B": 0, "new_bonds_angstrom": {"Zn55–O189": 2.15, "Zn59–O181": 2.12, "O90–C246": 1.32, "Si152–C246": 1.89, "O222–C246": 1.24}, "broken_bonds_angstrom": {"Ga17–O181": 2.98, "In39–O90": 3.1, "Zn59–O90": 3.38, "Si152–O222": 2.71}}, {"eV_higher": 0.28, "net_spin_moment_mu_B": 0, "new_bonds_angstrom": {"Zn55–O189": 2.16, "Zn59–O181": 2.08, "O90–Si152": 1.63, "O99–C246": 1.3, "O222–C246": 1.34}, "broken_bonds_angstrom": {"Ga17–O181": 2.96, "In39–O90": 3.55, "Zn59–O90": 3.79, "Zn59–O222": 3.26, "O99–Si152": 2.72}}, {"eV_higher": 0.51, "net_spin_moment_mu_B": 0, "new_bonds_angstrom": {"Zn42–C246": 2.09, "Zn55–O189": 2.14, "Zn59–O133": 2.14, "O95–C246": 1.27, "O222–C246": 1.34}, "broken_bonds_angstrom": {"Ga12–O111": 2.51, "Ga17–O181": 2.61, "In27–O225": 3.08, "In29–O222": 2.92, "In39–O90": 3.16, "Zn42–O95": 2.77, "Zn51–O201": 3.01, "Zn55–O95": 2.57, "Zn59–O95": 3.35, "Zn59–O222": 2.7}}, {"eV_higher": 0.58, "net_spin_moment_mu_B": 0, "new_bonds_angstrom": {"In29–O211": 2.22, "In29–C246": 2.31, "Zn55–O189": 2.07, "Zn59–O133": 2.18, "O95–C246": 1.27, "O222–C246": 1.3}, "broken_bonds_angstrom": {"Ga17–O181": 2.75, "In27–O225": 2.99, "In29–O119": 3.18, "In29–O122": 3.58, "In29–O222": 3.16, "In39–O90": 3.27, "Zn42–O95": 2.99, "Zn51–O201": 3.09, "Zn55–O95": 3.09, "Zn59–O95": 3.5, "Zn59–O222": 2.56}}]}}, {"charge": "+1", "formation_energy_eV": {"HSE06": 0.61, "HISS": 0.24, "r²SCAN": 1.49}, "in_HSE06": {"net_spin_moment_mu_B": 1, "atoms": [{"atom": "C246", "bonds_angstrom": {"O95": 1.251, "O75": 1.278, "Ga15": 2.005}, "bond_angles_degrees": [113.7, 119.6, 126.7], "iao_charge": 0.31}, {"atom": "In23", "bonds_angstrom": {"O98": 2.108, "O92": 2.12, "O81": 2.156, "O204": 2.322, "In21": 3.17}, "iao_charge": 1.03, "iao_charge_in_the_clean_stack": 1.25}, {"atom": "In21", "bonds_angstrom": {"O228": 2.06, "O138": 2.14, "O199": 2.16, "O71": 2.241, "O75": 2.464, "In23": 3.17}, "iao_charge": 1.09, "iao_charge_in_the_clean_stack": 1.28}, {"atom": "Ga15", "bonds_angstrom": {"O134": 1.812, "O218": 1.819, "O227": 1.9, "C246": 2.005}, "bond_angles_degrees": [105.0, 107.6, 108.5, 109.6, 110.6, 115.4], "iao_charge": 0.86, "iao_charge_in_the_clean_stack": 1.02}, {"atom": "O95", "bonds_angstrom": {"C246": 1.251, "Zn59": 2.079}, "bond_angles_degrees": [124.7], "iao_charge": -0.63, "iao_charge_in_the_clean_stack": -1.15}, {"atom": "O75", "bonds_angstrom": {"C246": 1.278, "Zn42": 1.989, "In21": 2.464}, "bond_angles_degrees": [87.3, 117.9, 148.5], "iao_charge": -0.62, "iao_charge_in_the_clean_stack": -0.99}, {"atom": "In27", "bonds_angstrom": {"O231": 2.061, "O89": 2.136, "O192": 2.172, "O221": 2.203, "O232": 2.22, "O121": 2.269}, "iao_charge": 1.17, "iao_charge_in_the_clean_stack": 1.17}, {"atom": "O225", "bonds_angstrom": {"Zn47": 1.951, "Zn45": 1.992, "In35": 2.12}, "bond_angles_degrees": [98.9, 125.9, 126.5], "iao_charge": -1.23, "iao_charge_in_the_clean_stack": -1.12}], "new_bonds_angstrom": {"Ga15–C246": 2.0, "In23–O204": 2.32, "Zn42–O124": 2.03, "Zn55–O189": 2.09, "O75–C246": 1.28, "O95–C246": 1.25}, "broken_bonds_angstrom": {"Ga15–O95": 2.93, "In23–O75": 3.2, "In27–O225": 3.26, "Zn42–O95": 2.94, "Zn51–O201": 3.02, "Zn55–O95": 2.87}, "largest_move_of_a_host_atom_angstrom": {"within 5 Å": 1.41, "beyond": 0.55}, "hirshfeld_spins": {"In23": 0.28, "In21": 0.26, "O92": 0.12, "O75": 0.06}, "hyperfine_couplings_MHz": [{"atom": "In23", "isotope": "In-115", "isotropic": 3132.2, "principal_values": [3065.3, 3072.2, 3259.1]}, {"atom": "In21", "isotope": "In-115", "isotropic": 2820.9, "principal_values": [2751.6, 2756.4, 2954.8]}, {"atom": "O92", "isotope": "O-17", "isotropic": -88.9, "principal_values": [-129.9, -68.9, -67.9]}, {"atom": "O75", "isotope": "O-17", "isotropic": -82.3, "principal_values": [-96.7, -75.4, -74.8]}], "localised_orbitals": [{"eV": 1.01, "spin": "up", "filling": 1.0, "share_on_the_near_atoms": 0.4, "largest_shares": {"In23": 0.24, "In21": 0.22, "O92": 0.12, "O75": 0.07}}, {"eV": 2.55, "spin": "down", "filling": 0.0, "share_on_the_near_atoms": 0.35, "largest_shares": {"In23": 0.23, "In21": 0.19, "O92": 0.1, "O75": 0.06}}], "included_correction_for_periodic_images_eV": 0.12, "near_atoms_angstrom": {"C246": [-0.41, -0.18, 0.37], "O95": [0.81, 0.1, 0.43], "O75": [-1.14, 0.41, -0.5], "Zn42": [-0.25, 1.31, -2.03], "Ga15": [-1.4, -1.47, 1.53], "Zn59": [2.35, -1.3, 0.49], "O222": [1.17, -2.42, -0.73], "Zn55": [-0.38, 0.97, 2.89], "O198": [0.6, 2.84, -1.15], "O204": [-1.35, 2.29, 1.68], "O71": [-1.36, 0.25, -3.13], "Ga6": [-0.24, 3.55, 0.53], "O218": [-0.54, -3.03, 1.88], "Si152": [1.29, -2.42, -2.35], "O227": [-1.63, -0.56, 3.19], "O134": [-3.02, -1.85, 0.82], "O217": [2.01, -1.02, -2.87], "In21": [-3.2, 0.4, -1.86], "O138": [-2.68, -1.64, -2.25], "In23": [-3.38, 2.43, 0.57], "O81": [-2.03, 3.88, -0.29], "O228": [-5.07, -0.38, -1.49], "O199": [-4.28, 1.89, -2.98], "O98": [-3.9, 3.54, 2.29], "O92": [-5.29, 2.44, -0.35], "In35": [3.98, -3.84, 2.51], "O192": [-1.72, -3.18, 4.96], "O232": [-3.39, -4.18, 2.97], "O89": [-4.64, -1.88, 4.18], "Zn45": [3.9, 4.14, 4.58], "In27": [-3.84, -3.64, 5.08], "Zn47": [-4.51, 5.34, 2.52], "O225": [4.87, -5.43, 3.59], "O221": [-3.41, -2.77, 7.06], "O121": [5.22, -3.24, 6.19], "O231": [-3.75, 5.42, 5.79]}}, "change of HSE06's formation energy in a cell of twice the area, eV": -0.05, "higher_forms_without_the_electronic_search": {"r²SCAN": [{"eV_higher": 0.27, "net_spin_moment_mu_B": 1, "new_bonds_angstrom": {"Ga15–C246": 2.11, "Zn42–C246": 2.17, "Zn55–O189": 2.08, "O95–C246": 1.2}, "broken_bonds_angstrom": {"Ga15–O95": 2.83, "Zn42–O95": 2.84, "Zn55–O95": 2.51}}]}}, {"charge": "0", "formation_energy_eV": {"HSE06": 1.94, "HISS": 2.09, "r²SCAN": 1.91}, "in_HSE06": {"net_spin_moment_mu_B": 0, "atoms": [{"atom": "C246", "bonds_angstrom": {"O95": 1.271, "O75": 1.274, "Zn42": 1.984}, "bond_angles_degrees": [106.3, 117.3, 135.7], "iao_charge": 0.11}, {"atom": "Ga15", "bonds_angstrom": {"O134": 1.793, "O218": 1.803, "O227": 1.853, "O75": 1.888}, "bond_angles_degrees": [91.0, 108.5, 111.1, 112.9, 115.8, 116.8], "iao_charge": 0.99, "iao_charge_in_the_clean_stack": 1.02}, {"atom": "O95", "bonds_angstrom": {"C246": 1.271, "Zn59": 2.168, "Zn55": 2.177}, "bond_angles_degrees": [108.8, 110.4, 140.1], "iao_charge": -0.69, "iao_charge_in_the_clean_stack": -1.15}, {"atom": "In21", "bonds_angstrom": {"O228": 2.114, "O138": 2.198, "O71": 2.25, "O199": 2.271, "In23": 2.778}, "iao_charge": 0.91, "iao_charge_in_the_clean_stack": 1.28}, {"atom": "O75", "bonds_angstrom": {"C246": 1.274, "Ga15": 1.888}, "bond_angles_degrees": [119.9], "iao_charge": -0.49, "iao_charge_in_the_clean_stack": -0.99}, {"atom": "In23", "bonds_angstrom": {"O98": 2.108, "O81": 2.175, "O204": 2.419, "O92": 2.452, "In21": 2.778}, "iao_charge": 0.84, "iao_charge_in_the_clean_stack": 1.25}, {"atom": "In29", "bonds_angstrom": {"O213": 2.007, "O218": 2.077, "O222": 2.16, "O119": 2.212, "O115": 2.249}, "iao_charge": 1.29, "iao_charge_in_the_clean_stack": 1.27}, {"atom": "O122", "bonds_angstrom": {"Ga12": 1.812, "Zn51": 2.04, "In35": 2.062}, "bond_angles_degrees": [100.7, 111.3, 129.5], "iao_charge": -0.93, "iao_charge_in_the_clean_stack": -0.93}], "new_bonds_angstrom": {"Ga15–O75": 1.89, "In21–In23": 2.78, "Zn42–O124": 2.07, "Zn42–C246": 1.98, "Zn51–O92": 2.1, "Zn55–O189": 2.24, "O75–C246": 1.27, "O95–C246": 1.27}, "broken_bonds_angstrom": {"Ga15–O95": 2.85, "In21–O75": 2.89, "In23–O75": 3.67, "In29–O122": 2.83, "Zn42–O75": 2.64, "Zn42–O95": 3.03, "Zn51–O201": 3.06}, "largest_move_of_a_host_atom_angstrom": {"within 5 Å": 2.06, "beyond": 0.67}, "localised_orbitals": [{"eV": 0.25, "spin": "both", "filling": 1.0, "share_on_the_near_atoms": 0.85, "largest_shares": {"C246": 0.24, "O95": 0.17, "Zn42": 0.13, "O75": 0.08}}, {"eV": 0.52, "spin": "both", "filling": 1.0, "share_on_the_near_atoms": 0.36, "largest_shares": {"In23": 0.23, "In21": 0.21, "O92": 0.09, "O204": 0.06}}], "included_correction_for_periodic_images_eV": 0.0, "near_atoms_angstrom": {"C246": [0.0, 0.0, 0.0], "O95": [0.76, -0.09, 1.01], "O75": [-1.16, -0.51, 0.09], "Zn42": [0.03, 1.01, -1.71], "O222": [1.17, -2.36, -0.69], "Ga15": [-1.61, -1.57, 1.59], "Zn55": [-0.21, 0.87, 2.71], "Zn59": [2.45, -1.38, 0.57], "O204": [-1.22, 2.26, 1.6], "O198": [0.55, 2.89, -1.18], "O71": [-1.35, 0.34, -2.85], "Si152": [1.24, -2.36, -2.31], "O227": [-1.61, -0.56, 3.15], "Ga6": [-0.19, 3.55, 0.51], "O217": [1.93, -0.96, -2.87], "O218": [-0.62, -3.05, 1.87], "In21": [-3.22, 0.57, -1.62], "O134": [-3.22, -1.92, 0.9], "O138": [-2.83, -1.52, -2.2], "O119": [2.14, -2.8, 1.94], "In29": [0.78, -3.99, 0.66], "In23": [-3.34, 2.42, 0.44], "O81": [-2.02, 4.02, -0.23], "O228": [-5.16, -0.25, -1.45], "Ga12": [1.44, 4.59, 2.52], "O115": [-0.13, 5.19, 1.63], "O213": [1.33, -5.32, -0.74], "O98": [-3.83, 3.43, 2.23], "O199": [-4.43, 2.02, -2.88], "O92": [5.31, 2.84, -0.13], "Zn51": [4.29, 4.11, 1.19], "In35": [4.03, -4.05, 2.54], "O122": [2.86, 5.44, 1.77]}}, "change of HSE06's formation energy in a cell of twice the area, eV": 0.07, "higher_forms_without_the_electronic_search": {"HSE06": [{"eV_higher": 0.09, "net_spin_moment_mu_B": 0, "new_bonds_angstrom": {"Ga15–C246": 1.98, "In21–In23": 2.79, "Zn42–O124": 2.04, "Zn51–O92": 2.13, "Zn55–O189": 2.19, "O75–C246": 1.25, "O95–C246": 1.27}, "broken_bonds_angstrom": {"Ga15–O95": 2.84, "In21–O75": 2.71, "In23–O75": 3.61, "In29–O122": 2.76, "Zn42–O95": 3.42, "Zn51–O201": 3.02}}], "r²SCAN": [{"eV_higher": 0.14, "net_spin_moment_mu_B": 0, "new_bonds_angstrom": {"Ga15–C246": 1.98, "In21–In23": 2.79, "Zn42–O124": 2.05, "Zn51–O92": 2.11, "Zn55–O189": 2.18, "O75–C246": 1.26, "O95–C246": 1.28}, "broken_bonds_angstrom": {"Ga15–O95": 2.85, "In21–O75": 2.68, "In23–O75": 3.61, "In29–O122": 2.74, "Zn42–O95": 3.41, "Zn51–O201": 3.01}}, {"eV_higher": 1.55, "net_spin_moment_mu_B": 0, "new_bonds_angstrom": {"Ga15–C246": 2.03, "Zn42–C246": 1.98, "Zn55–O189": 2.18, "O95–C246": 1.27}, "broken_bonds_angstrom": {"Ga15–O95": 2.71, "Zn42–O95": 2.86}}]}}], "charges_tried_and_not_held": {"r²SCAN": {"+4": "a hole lay in the stack's own filled states, wholly or in part", "+3": "the charge or a change of bonds went elsewhere in the stack", "−1": "an electron lay in the stack's own empty states, wholly or in part"}}, "agreement_of_the_functionals": {"formation_energies_of_one_sign": "3 of 3"}, "run_times": ["r²SCAN relaxation in our DFT code (245 atoms): 102 s on 16 vCPUs (AMD EPYC).", "search of the defect's forms with the learned potential PET-MAD, 2 runs (246 atoms): 458 to 664 s each on 16 vCPUs (AMD EPYC, Intel Xeon).", "r²SCAN single point with a search for lower states in our DFT code (245 atoms): 126 s on 16 vCPUs (AMD EPYC).", "r²SCAN rough single points on the proposed forms in our DFT code, 8 runs (246 atoms): 70 to 164 s each on 16 vCPUs (AMD EPYC 9755, Intel Xeon 6975P-C).", "r²SCAN relaxation in our DFT code, 26 runs (245 to 246 atoms): 13 to 29 s each on one H100.", "relaxations with a learned potential, and not DFT, 6 runs (246 atoms): 7 to 28 s each on one shared H100.", "r²SCAN single point with a search for lower states in our DFT code, 4 runs (246 atoms): 13 to 15 s each on one H100.", "HSE06 relaxation in our DFT code (245 atoms): 22 s on one H200.", "HSE06 single point with a search for lower states in our DFT code (245 atoms): 39 s on one H200.", "HSE06 relaxation in our DFT code, 10 runs (246 to 491 atoms): 17 to 99 s each on one H100.", "HSE06 single point with a search for lower states in our DFT code, 7 runs (246 atoms): 36 to 255 s each on one H100.", "HISS single point with a search for lower states in our DFT code, 3 runs (246 atoms): 52 to 54 s each on one H100.", "HISS single point with a search for lower states in our DFT code (245 atoms): 61 s on one H200.", "TASK single point with a search for lower states in our DFT code, 3 runs (246 atoms): 13 to 16 s each on one H100.", "TASK single point with a search for lower states in our DFT code (245 atoms): 119 s on 16 vCPUs (AMD EPYC)."]}